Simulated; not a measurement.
{"formula": "Sr2AgCuSe2F2", "space_group": "P-4m2", "property": "dielectric response", "method": {"name": "r²SCAN perturbation theory, at 0 K", "program": "dft", "known_error": "In our tests against measurements, in r²SCAN, electronic permittivities over 5, in transition metals' compounds, were typically 16% too high (12 crystals)."}, "notes": ["Our six compounds of Cu had electronic permittivities 15 to 38% too high.", "The indices and the reflectance, at normal incidence, hold well below the gap and above the vibrations, and the polarisability is by Clausius and Mossotti's relation. A single permittivity is a mean over directions, and the single index and the reflectance follow from the mean electronic permittivity. The principal indices are listed lowest first, and the birefringence is their spread.", "Tensors have x along a and y in the plane of a and b, and a Born tensor is that of the atom at its site's listed position, with a row for each direction of the field. An element's sites are numbered in the structure's order.", "The listed frequencies are harmonic, at Γ and transverse, with each degenerate set given once, and a negative one is imaginary. Stability away from Γ wasn't calculated.", "The remaining notes are on the crystal's structure and ground state.", "r²SCAN puts Cu's and Ag's filled d levels too high, so such a compound's gap is typically 0.6 to 1.1 eV too narrow, and can close."], "caution": "Some of these results are doubtful; see the notes after them.", "structure": {"cell": {"a": 4.11, "c": 9.107}, "sites": [["Ag", "1a", 0, 0, 0], ["Sr", "2g", 0, 0.5, 0.3463], ["Cu", "1b", 0.5, 0.5, 0], ["Se", "2g", 0, 0.5, 0.815], ["F", "1c", 0.5, 0.5, 0.5], ["F", "1d", 0, 0, 0.5]], "relaxed_in": "r²SCAN", "starting_structure": "a calculated one from the Open Quantum Materials Database"}, "values": {"static_permittivity": null, "electronic_permittivity": 5.19, "ionic_permittivity": null, "refractive_index": 2.28, "principal_refractive_indices": [2.063, 2.377, 2.377], "birefringence": 0.314, "reflectance_below_the_gap": 0.152, "electronic_polarisability_Å3_per_formula_unit": 21.4, "static_permittivity_tensor": null, "electronic_permittivity_tensor": [[5.65, 0, 0], [0, 5.65, 0], [0, 0, 4.26]], "born_charges_e": [{"site": "Ag", "mean": 0.87, "tensor": [[1.07, 0, 0], [0, 1.07, 0], [0, 0, 0.48]]}, {"site": "Sr", "mean": 2.83, "tensor": [[2.63, 0, 0], [0, 2.65, 0], [0, 0, 3.21]]}, {"site": "Cu", "mean": 1.0, "tensor": [[1.21, 0, 0], [0, 1.21, 0], [0, 0, 0.58]]}, {"site": "Se", "mean": -2.08, "tensor": [[-2.49, 0, 0], [0, -2.33, 0], [0, 0, -1.44]]}, {"site": "F1", "mean": -1.68, "tensor": [[-1.37, 0, 0], [0, -1.37, 0], [0, 0, -2.3]]}, {"site": "F2", "mean": -1.69, "tensor": [[-1.37, 0, 0], [0, -1.37, 0], [0, 0, -2.32]]}], "infrared_active_frequencies_cm-1": [-22, 52, 64, 92, 92, 115, 141, 157, 228, 230, 291, 294], "permittivity_that_each_adds": null, "other_optical_frequencies_cm-1": [148, 184], "highest_polar_longitudinal_frequency_cm-1": 372}, "ground_state": {"method": "r²SCAN", "program": "dft", "energy_above_hull_meV_per_atom": 29, "magnetic_order": "none"}, "notes_on_the_results": {"notes": ["The static permittivity is too unsure to count as a result. A vibration at Γ is imaginary, at 22i cm⁻¹, so in r²SCAN the crystal would distort, unless zero-point motion or heat holds it. The ions' response holds only at a minimum. Moving the atoms along the vibration at 22i cm⁻¹ would lower the space group to Pm or C2, or further, depending on how its components are combined. From the electrons and the real vibrations alone, the static permittivity would be 12.9 in the plane of a and b and 14.4 along c, with a mean of 13.4. That leaves out a polar vibration that came out imaginary or at zero, so a real crystal's value may be far higher for a field along that vibration's dipole.", "The lowest optical vibration's kinetic energy is 32% Se, 28% Ag, 27% Cu and 11% Sr, and the highest one's 98% F."]}, "run_times": {"this_property": ["r²SCAN DFPT Γ-point phonons, permittivity and Born charges with their ground state (8 atoms, 100 k-points, further k-points of its own for the field's response): 36 s on 16 vCPUs (AMD EPYC).", "r²SCAN DFPT Γ-point phonons with their ground state (8 atoms, 384 k-points): 42 s on 16 vCPUs (AMD EPYC).", "Together these used 21 vCPU-minutes."]}}